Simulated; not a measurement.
{"formula": "CaP2O6", "space_group": "Cc", "property": "point defect", "of": {"defect": "interstitial Ca"}, "method": {"name": "HSE06 supercell at one k-point, with the atoms held where r²SCAN left them after a search in PBEsol, and corrected for its size", "program": "VASP 6.6.1, with our DFT code for the band gap and the permittivities, and pydefect 0.10.1 for the correction"}, "notes": ["Charges from +2 to 0 were calculated, in a supercell of 144 atoms whose images lie 13.5 Å apart. There, at one mean-value k-point, away from Γ, VASP relaxed seven defect structures with PBEsol, and then, with r²SCAN, the best at each charge that the defect held. A relaxation stops, often at its first step in the second functional, once it is predicted to gain under 4 meV more in the first or 8 meV in the second, and that gain is counted. One that runs out of steps may have up to 50 meV left. The size correction (after Kumagai and Oba) uses a static permittivity of 5.8 to 13.6 by axis.", "Only its likeliest places were calculated, so a lower one may have been missed. Only the nearest neighbours are listed, so longer bonds may be left out.", "The remaining notes are on the crystal's structure and ground state.", "A real form can lie above another if it is made at high pressure or temperature. DFT can also misrank two forms, as r²SCAN puts rutile above anatase, and hcp Co above bcc.", "The gap in r²SCAN is typically 20 to 30% too narrow, by our tests."], "caution": "Some of these results are doubtful; see the notes after them.", "values": {"host_band_gap_eV": 7.69, "stable_charges": [2, 0], "further_charges_may_be_stable": true, "transition_levels": [{"charges": "+2/0", "above_valence_band_eV": 4.59, "below_conduction_band_eV": 3.1}]}, "structure": {"cell": {"a": 13.694, "b": 20.015, "c": 6.757, "beta": 94.62}, "sites": [["Ca", "4a", 0, 0.0526, 0], ["Ca", "4a", -0.0005, 0.432, 0.508], ["Ca", "4a", 0.2429, 0.3096, 0.5157], ["Ca", "4a", 0.2569, 0.1919, 0.9923], ["P", "4a", 0.0733, 0.2939, 0.1738], ["P", "4a", 0.0854, 0.1681, 0.6642], ["P", "4a", 0.1696, 0.0703, 0.3736], ["P", "4a", 0.1854, 0.4452, 0.8353], ["P", "4a", 0.3173, 0.445, 0.1964], ["P", "4a", 0.3497, 0.0674, 0.6288], ["P", "4a", 0.4196, 0.1774, 0.3646], ["P", "4a", 0.4368, 0.3131, 0.8367], ["O", "4a", 0.0163, 0.2299, 0.2362], ["O", "4a", 0.0295, 0.3059, 0.951], ["O", "4a", 0.0558, 0.3516, 0.3047], ["O", "4a", 0.0768, 0.146, 0.873], ["O", "4a", 0.1029, 0.0159, 0.2922], ["O", "4a", 0.109, 0.4895, 0.9065], ["O", "4a", 0.1126, 0.1048, 0.5414], ["O", "4a", 0.1565, 0.2236, 0.6451], ["O", "4a", 0.1522, 0.3902, 0.6963], ["O", "4a", 0.1785, 0.2745, 0.1696], ["O", "4a", 0.2069, 0.1196, 0.2351], ["O", "4a", 0.2505, 0.4124, 0.0183], ["O", "4a", 0.2586, 0.0347, 0.502], ["O", "4a", 0.2658, 0.4856, 0.7288], ["O", "4a", 0.3183, 0.1124, 0.7867], ["O", "4a", 0.3172, 0.4007, 0.3732], ["O", "4a", 0.3396, 0.2787, 0.8297], ["O", "4a", 0.3515, 0.2301, 0.4209], ["O", "4a", 0.4037, 0.1073, 0.4674], ["O", "4a", 0.4174, 0.0121, 0.6981], ["O", "4a", 0.4175, 0.4629, 0.1406], ["O", "4a", 0.4217, 0.1623, 0.1483], ["O", "4a", 0.4393, 0.3802, 0.745], ["O", "4a", 0.4789, 0.3134, 0.0656]], "relaxed_in": "r²SCAN", "starting_structure": "a measured one from the Crystallography Open Database"}, "ground_state": {"method": "r²SCAN", "program": "our DFT code", "energy_above_hull_meV_per_atom": 18, "magnetic_order": "none"}, "notes_on_the_results": {"notes": ["VASP then ran HSE06 on three of the defect's structures and on the perfect cell, with the atoms held. Those are the states that were stable in r²SCAN or might become so, and the hybrid hasn't tested any other charge. The valence-band top is the perfect cell's highest level, moved by r²SCAN's step from its k-point to the true top, and the gap of 7.7 eV is HSE06's by our DFT code.", "As the Fermi level rises through the gap, the defect's charge goes from +2 to 0. (+2/0) lies 4.59 eV above the valence-band top and 3.10 eV below the conduction-band bottom. It takes more than one electron at once (negative U), and there the charge +1 lies 0.97 eV higher. No negative state was found to be stable in the gap.", "Counting from the valence-band top, the study from r²SCAN's energies, in the same gap, has (+2/0) at 4.53 eV.", "At a charge of +2, it has 7 O at 2.26 to 2.67 Å. At a charge of 0, it has 6 O at 2.16 to 2.41 Å, and 2 O atoms have moved 0.9 to 1.2 Å off their sites.", "At a charge of 0 at least one starting structure didn't settle, or rearranged the whole cell, and is left out. No run was made at a negative charge, since the search stops where PBEsol shows no level of the defect's own for more electrons, so such a state isn't ruled out.", "HSE06 often makes so wide a gap too narrow, by a few tenths of an eV or, in the widest, by over 2 eV, so levels may lie further from one edge or both than is given, and one just inside the true gap may be missed.", "The remaining notes are on the crystal's structure and ground state.", "The crystal lies 18 meV per atom above another structure of this formula, a measured one (COD 4000621) in space group Cc too but with its atoms arranged differently."], "on_the_method": {"known_error": "This sort of defect wasn't checked systematically, but donors' levels deeper than 0.1 eV were 0.3 eV from measured ones on average, and anion vacancies' 0.5 eV."}}, "run_times": {"this_property": ["Our DFT code, r²SCAN single point (72 atoms, 12 k-points): 14 s on 16 vCPUs (AMD EPYC).", "Our DFT code, HSE06 single point with band energies (72 atoms, 6 k-points, bands at 1 k-point): 6.5 min on 32 vCPUs (AMD EPYC).", "Our DFT code, r²SCAN single point with band energies (72 atoms, 24 k-points, bands at 4 k-points): 42 s on 16 vCPUs (AMD EPYC).", "Our DFT code, r²SCAN DFPT Γ-point phonons, permittivity and Born charges with their ground state (72 atoms, 12 k-points, further k-points of its own for the field's response): 9.6 min on 16 vCPUs (AMD EPYC).", "pydefect, finite-size charge corrections, 9 runs: 2 to 3 s each on 4 vCPUs, summing to 20 s.", "Its runs, timed or not, include those on the perfect crystal, and the semilocal search for the defect's structures."]}}